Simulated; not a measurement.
{"formula": "CH3O3PSn", "space_group": "P2_1/c", "property": "relaxed structure and formation energy", "method": {"name": "r²SCAN+rVV10", "program": "dft", "known_error": "On molecular and organic crystals with hydrogen in our tests, none with a Hubbard U, it put 14 formation energies 0.1 eV per atom below their measured enthalpies, and made volumes 5% too small, on average. Its competing phases and elements may have used one too. Put on one zero, their energies agreed within 0.13 meV per atom in nine of ten, but about one magnetic run in fifty ended in another state."}, "notes": ["The values with spin–orbit coupling rest on a further run, with no atom moved. All the others leave it out.", "The hull is built from a list of measured and predicted phases of these elements, in the same method. Most of those were relaxed by a learned potential and then loosely by DFT, which in a few left the potential's cell as it was.", "The formation energy leaves out zero-point energy, which matters with so much hydrogen.", "The groups are judged by their atoms' distances, and leave out bonds to metals.", "A label such as H1 counts that element's sites, in the structure's order.", "Our list of phases has no other structure of this formula, so none was compared.", "The gap in r²SCAN+rVV10 is typically 20 to 30% too narrow, by our tests."], "structure": {"cell": {"a": 4.56, "b": 15.077, "c": 6.539, "beta": 100.24}, "sites": [["Sn", "4e", 0.0681, 0.1617, 0.2743], ["H", "4e", 0.2978, 0.5372, 0.6154], ["H", "4e", 0.366, 0.0276, 0.7013], ["H", "4e", 0.3891, 0.1047, 0.9106], ["C", "4e", 0.4882, 0.5738, 0.6996], ["P", "4e", 0.3633, 0.6581, 0.8548], ["O", "4e", 0.151, 0.7176, 0.7063], ["O", "4e", 0.2125, 0.6123, 0.0179], ["O", "4e", 0.3613, 0.212, 0.5409]], "relaxed_in": "r²SCAN+rVV10", "before_relaxation": {"source": "a measured one from the Crystallography Open Database", "space_group": "P2_1/c", "cell": {"a": 4.6, "b": 15.43, "c": 6.586, "beta": 100.72}, "sites": [["Sn", "4e", 0.0544, 0.1648, 0.2702], ["H", "4e", 0.32, 0.5436, 0.6388], ["H", "4e", 0.3836, 0.0353, 0.7006], ["H", "4e", 0.4039, 0.099, 0.8882], ["C", "4e", 0.49, 0.5745, 0.71], ["P", "4e", 0.372, 0.6593, 0.8614], ["O", "4e", 0.1629, 0.7175, 0.7144], ["O", "4e", 0.2267, 0.6167, 0.0265], ["O", "4e", 0.3517, 0.2107, 0.5377]]}}, "values": {"formation_energy_eV_per_atom": -1.217, "energy_above_hull_meV_per_atom": 0, "cohesive_energy_eV_per_atom": 4.58, "band_gap_eV": 4.13, "gap_is_direct": true, "least_direct_gap_eV": 4.13, "density_g_per_cm3": 3.19, "volume_Å3_per_atom": 12.29, "magnetic_order": "none", "formation_energy_with_spin_orbit_eV_per_atom": -1.214, "band_gap_with_spin_orbit_eV": 4.11, "least_direct_gap_with_spin_orbit_eV": 4.11, "covalent_groups_of_non_metals_per_formula_unit": {"CH3O3P": 1}, "dimensions_of_bonding": 2, "is_polar": false, "nearest_neighbours_Å": {"H–C": 1.09, "P–O": 1.53, "Sn–O": 2.09}, "neighbours": {"Sn": "4 O (3 at 2.09 to 2.16 and 1 at 2.91 Å) [SnO₃ trigonal pyramid; 1 more O at 3.24 Å]", "H1, H2 and H3": "1 C at 1.09 Å", "C": "3 H at 1.09 Å and 1 P at 1.78 Å", "P": "3 O (2 at 1.53 and 1 at 1.55 Å) and 1 C at 1.78 Å", "O1 and O2": "1 P at 1.53 Å and 1 Sn at 2.09 to 2.16 Å (P–O–Sn 132 to 136°)", "O3": "1 P at 1.55 Å and 2 Sn at 2.14 and 2.91 Å"}, "shortest_distances_of_other_pairs_Å": {"Sn–P": 3.22}, "lowest_mixture_of_other_formulas": [{"formula": "Sn2P2O7", "space_group": "P-1", "share_of_atoms": 0.524, "formation_energy_eV_per_atom": -2.099, "structure_is_from": "the Materials Project"}, {"formula": "CH4", "space_group": "I-43m", "share_of_atoms": 0.417, "formation_energy_eV_per_atom": -0.258, "structure_is_from": "the Materials Project"}, {"formula": "SnP", "space_group": "P-3", "share_of_atoms": 0.032, "formation_energy_eV_per_atom": -0.064, "structure_is_from": "our own calculations"}, {"formula": "C", "share_of_atoms": 0.028}], "energy_above_that_mixture_meV_per_atom": -8}, "measured": ["Measured at an unlisted temperature: a = 4.600 Å, b = 15.430 Å, c = 6.586 Å and β = 100.72° (Chemistry of Materials, 2003; COD 4000254). The relaxed volume is 3.7% smaller. In the measured cell, the relaxed fractional coordinates put every atom but H within 0.11 Å of its measured place, and every H within 0.20 Å. A measured place of H is often rough, above all where it was found with X-rays, which hardly see H and put it too near the atom that it is bonded to.", "Measured: volume 12.76 Å³/atom (293 K, diffraction)."], "notes_on_the_results": {"notes": ["DFT reaches this structure both by itself and after a learned potential has taken the relaxation's first steps. No distortion of lower symmetry was looked for, except any that an order of spins or orbitals brings, so the crystal may be unstable against one.", "Through its 4 O, Sn shares corners with 2 Sn (Sn–O–Sn 112°) and 4 P. Through its 1 C and 3 O, P shares corners with 4 Sn.", "The strongest bonds, judged by their lengths, form layers, and the shortest contact between those is H–O at 2.46 Å. Between atoms other than H it is C–C at 3.45 Å.", "The formation energy is relative to grey Sn, H₂ molecules, graphite, black P (measured enthalpies usually start from red P or else from white P, which lies higher) and O₂ molecules.", "The relaxed crystal is itself among the listed phases, and the Materials Project or the COD lists a sample in its space group.", "No moments survive from a start with parallel spins.", "The band gap is direct, at the zone-boundary point k = (0.5, 0, 0). Here k is in the reciprocal axes of the conventional cell."]}, "run_times": {"relaxation_and_ground_state": ["The learned potential PET-MAD, first guess at the structure, which DFT may not use (36 atoms): 12 s on 4 vCPUs (Intel Xeon).", "r²SCAN+rVV10 single point, 2 runs (36 atoms, 20 k-points, spin-polarised): 10 s each on 16 vCPUs (AMD EPYC).", "r²SCAN+rVV10 single point (36 atoms, 18 k-points): 14 s on 4 vCPUs (AMD EPYC).", "r²SCAN+rVV10 relaxation, 4 runs (36 atoms): from 15 s (18 k-points, 8 steps) to 27 s (20 k-points, 13 steps) on 16 vCPUs (AMD EPYC), summing to 76 s.", "r²SCAN+rVV10 single point with band energies, 3 runs (36 atoms, 20 k-points): from 11 s (bands at 35 k-points) to 21 s (bands at 63 k-points) on 16 vCPUs (AMD EPYC), summing to 49 s.", "r²SCAN+rVV10+SOC single point with band energies (36 atoms, 18 k-points, bands at 11 k-points): 34 s on 16 vCPUs (AMD EPYC).", "Together these used 49 vCPU-minutes."]}}